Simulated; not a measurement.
{"material": "ZrP", "space_group": "Fm-3m (225)", "method": "Plane-wave PAW DFT in our DFT code, on a perfect, fully ordered crystal, which may really be disordered, or stable only at another pressure or temperature. The main method, r²SCAN, relaxed it at 0 K within its space group, and searched its primitive cell for a lower electronic or magnetic state. Its Fermi surface is in r²SCAN, PBEsol, LAK (the meta-GGA of Lebeda, Aschebrock and Kümmel), HSE06 and r²SCAN with spin–orbit coupling, all from that structure and any moments, with no further search. Spin–orbit coupling is left out unless it's named. The interpolated bands were cut into sheets at a row of energies, for a thermal mean at 295 K, and Chambers's formula was summed over the electrons' semiclassical orbits on them, without magnetic breakdown. Except in any section on phonons, the scattering isn't calculated. Every state is assumed to have either the same mean free path λ or the same relaxation time, whose size then cancels from the weak-field Hall coefficient.", "definitions": "The Hall tensor R is that of E = (R B) × J, and is negative for electrons. Its mean is a third of its trace. The Hall density is 1/|eR|, from that mean, and counts the carriers only for a single round pocket. ρλ is the resistivity times an equal path, and its mean is that of the mean conductivity. The Hall mobility is the size of the mean R over the mean resistivity, so in an anisotropic metal it mixes directions. It's left out where the anisotropy is extreme, or puts it above the mobility for every choice of axes. The ballistic conductance is per area of the named plane. x lies along a, y in the plane of a and b, and z at right angles to both.", "tests": "Our tests, as shares of a Hall tensor's largest component (or of 0.5e-10 m³/C, if that is more), for assumed scattering: in the main method, finer meshes and sheets moved about 4,000 metals' tensors at 0 K by a median 0.3%, about one in 100 by over 10%, and the worst by 56%. Our own sum over the triangles stands in for the orbits where the usual sheets failed, where ρλ differs over tenfold between directions, or where the tensors at 0 and 295 K lie very far apart. In PBEsol, VASP with BoltzTraP2 repeated 131 cells of up to 8 atoms within a median 2.5% for equal paths and 5% for equal times, though a tenth were over about 20% off, and the worst 73%. The finer settings moved the mean transverse magnetoresistance at 100 T nm by a median 0.3% of itself and up to 20%, where it's over 0.001%. HSE06's k-mesh is twice as coarse as the others', and neither it nor the phonons' meshes were tested.", "lab_check": "Our Hall coefficients missed their lab check, which was fixed beforehand for equal paths. In 15 nonmagnetic compounds at room temperature, two of them silicides and none an aluminide, the main method's differed from the measured ones by a median 59%, with one sign wrong, and 5 of 14 elements' signs were wrong too. For equal times the compounds' differed by 57%, with no sign wrong. With the phonons' own scattering they differed by 39%, with no sign wrong, in the 14 that gave a value. Most of the measurements are of films or were read off figures, and three doubtful ones were left out. Other studies of three of our worst misses, which we looked for only afterwards, differ from those used by up to tenfold and lie nearer to ours, so these figures may overstate our errors up to twofold.", "series": ["The P–Zr system: Hall coefficients", "Crystals in Fm-3m with 1 P and 1 X in the primitive cell: Hall coefficients", "Crystals in Fm-3m with 1 Zr and 1 X in the primitive cell: Hall coefficients"], "with_the_phonons'_scattering": {"method": "The linearised Boltzmann equation was solved at 295 K, at each functional's own 0 K lattice and without spin–orbit coupling, with harmonic phonons and their couplings from density-functional perturbation theory. It leaves out thermal expansion, anharmonicity, defects and all other scattering. The mean free path is ρλ over the resistivity, averaged over three axes.", "by_method": {"r²SCAN": {"Hall_coefficient_1e-10_m3_C": -3.45, "resistivity_uohm_cm": 27.6, "mean_free_path_nm": 3.43, "Hall_mobility_cm2_V_s": 12.0, "cell_lengths_A": [5.291, 5.291, 5.291]}, "PBEsol": {"Hall_coefficient_1e-10_m3_C": -3.12, "resistivity_uohm_cm": 22.9, "mean_free_path_nm": 4.12, "Hall_mobility_cm2_V_s": 14.0, "cell_lengths_A": [5.235, 5.235, 5.235]}, "RPBE": {"Hall_coefficient_1e-10_m3_C": -3.44, "resistivity_uohm_cm": 29.3, "mean_free_path_nm": 3.3, "Hall_mobility_cm2_V_s": 12.0, "cell_lengths_A": [5.319, 5.319, 5.319]}}, "the_resistivity's_lab_check": "This method missed its lab check. At room temperature the main method differed from the measured phonon-limited resistivities of 10 compounds by a factor of 1.6 on average (7 too low). Studies of one compound can differ by 70%. It differed from 16 less certain values, most of which include defects' resistance, by a factor of 1.9 on average (15 too low)."}, "Hall_coefficient_at_295_K_for_assumed_scattering_1e-10_m3_C": {"r²SCAN": {"equal_mean_free_paths": -1.85, "equal_relaxation_times": -2.07}, "PBEsol": {"equal_mean_free_paths": -1.81, "equal_relaxation_times": -2.04}, "LAK": {"equal_mean_free_paths": -1.87, "equal_relaxation_times": -2.06}, "HSE06": {"equal_mean_free_paths": -1.86, "equal_relaxation_times": -1.97}, "r²SCAN with spin–orbit coupling": {"equal_mean_free_paths": -1.85, "equal_relaxation_times": -2.06}}, "its_mean_for_equal_paths": {"sign": "All 5 methods with a value have it negative, though they share that assumption.", "range_across_methods_1e-10_m3_C": 0.06, "as_percent_of_their_mean_size": 3.2}, "from_that_mean": {"r²SCAN": {"sign": "as of electrons", "Hall_density_1e22_per_cm3": 3.38, "Hall_density_per_atom": 0.625, "Hall_mobility_for_each_nm_of_path_cm2_V_s": 1.95}, "PBEsol": {"sign": "as of electrons", "Hall_density_1e22_per_cm3": 3.45, "Hall_density_per_atom": 0.639, "Hall_mobility_for_each_nm_of_path_cm2_V_s": 1.88}, "LAK": {"sign": "as of electrons", "Hall_density_1e22_per_cm3": 3.34, "Hall_density_per_atom": 0.618, "Hall_mobility_for_each_nm_of_path_cm2_V_s": 1.97}, "HSE06": {"sign": "as of electrons", "Hall_density_1e22_per_cm3": 3.36, "Hall_density_per_atom": 0.623, "Hall_mobility_for_each_nm_of_path_cm2_V_s": 1.95}, "r²SCAN with spin–orbit coupling": {"sign": "as of electrons", "Hall_density_1e22_per_cm3": 3.38, "Hall_density_per_atom": 0.626, "Hall_mobility_for_each_nm_of_path_cm2_V_s": 1.94}}, "by_band_in_r²SCAN_for_equal_paths": {"about": "The bands near the Fermi level, upwards in energy, but for those with next to no part. Two that a screw axis sticks together on a face of the zone count as one.", "bands": [{"percent_of_the_conductivity": 85.8, "part_of_the_mean_Hall_coefficient_1e-10_m3_C": -0.977}, {"percent_of_the_conductivity": 10.3, "part_of_the_mean_Hall_coefficient_1e-10_m3_C": -0.433}, {"percent_of_the_conductivity": 2.6, "part_of_the_mean_Hall_coefficient_1e-10_m3_C": -0.209}, {"percent_of_the_conductivity": 1.1, "part_of_the_mean_Hall_coefficient_1e-10_m3_C": -0.17}, {"percent_of_the_conductivity": 0.2, "part_of_the_mean_Hall_coefficient_1e-10_m3_C": -0.061}]}, "magnetoresistance": {"about": "The rise of the resistivity in a field, in % and to no finer than 0.001, for equal paths. It depends only on the field times the path. A mean is over fields and currents along x, y and z. These values have no lab check.", "transverse_mean": {"r²SCAN": {"100 T nm": 0.34, "1000 T nm": 12.0}, "PBEsol": {"100 T nm": 0.37, "1000 T nm": 12.0}, "LAK": {"100 T nm": 0.35, "1000 T nm": 12.0}, "HSE06": {"100 T nm": 0.41, "1000 T nm": 12.0}, "r²SCAN with spin–orbit coupling": {"100 T nm": 0.34, "1000 T nm": 12.0}}, "longitudinal_mean": {"r²SCAN": {"100 T nm": 0.13, "1000 T nm": 2.9}, "PBEsol": {"100 T nm": 0.13, "1000 T nm": 2.9}, "LAK": {"100 T nm": 0.12, "1000 T nm": 2.6}, "HSE06": {"100 T nm": 0.13, "1000 T nm": 2.6}, "r²SCAN with spin–orbit coupling": {"100 T nm": 0.13, "1000 T nm": 2.8}}}, "Fermi_surface": {"r²SCAN": {"rho_lambda_1e-16_ohm_m2": 9.49, "mean_speed_1e5_m_s": 8.67, "ballistic_conductance_1e15_S_m2": {"(001)": 0.699, "(110)": 0.795, "(111)": 0.838}}, "PBEsol": {"rho_lambda_1e-16_ohm_m2": 9.62, "mean_speed_1e5_m_s": 8.18, "ballistic_conductance_1e15_S_m2": {"(001)": 0.684, "(110)": 0.784, "(111)": 0.831}}, "LAK": {"rho_lambda_1e-16_ohm_m2": 9.5, "mean_speed_1e5_m_s": 8.84, "ballistic_conductance_1e15_S_m2": {"(001)": 0.698, "(110)": 0.795, "(111)": 0.839}}, "HSE06": {"rho_lambda_1e-16_ohm_m2": 9.54, "mean_speed_1e5_m_s": 9.83, "ballistic_conductance_1e15_S_m2": {"(001)": 0.693, "(110)": 0.79, "(111)": 0.838}}, "r²SCAN with spin–orbit coupling": {"rho_lambda_1e-16_ohm_m2": 9.5, "mean_speed_1e5_m_s": 8.66, "ballistic_conductance_1e15_S_m2": {"(001)": 0.698, "(110)": 0.795, "(111)": 0.837}}}, "at_0_K": {"Hall_coefficient_1e-10_m3_C": {"r²SCAN": {"equal_mean_free_paths": -1.85, "equal_relaxation_times": -2.07}}, "largest_change_of_a_component_with_finer_meshes_and_sheets_in_r²SCAN": {"equal_mean_free_paths": {"1e-10_m3_C": 0.001, "percent_of_the_largest_component": 0.1}, "equal_relaxation_times": {"1e-10_m3_C": 0.002, "percent_of_the_largest_component": 0.1}}}, "copper_calculated_likewise": {"Hall_coefficient_at_295_K_1e-10_m3_C": {"with_the_phonons'_scattering": {"r²SCAN": -0.399, "PBEsol": -0.389, "RPBE": -0.477}, "equal_mean_free_paths": {"r²SCAN": -0.357, "PBEsol": -0.358, "LAK": -0.35, "HSE06": -0.375}, "equal_relaxation_times": {"r²SCAN": -0.452, "PBEsol": -0.453, "LAK": -0.444, "HSE06": -0.472}}, "transverse_magnetoresistance_at_100_T_nm_percent": {"r²SCAN": 0.027, "PBEsol": 0.027, "LAK": 0.027, "HSE06": 0.028}}, "structure_in_r²SCAN": {"conventional_cell": {"lengths_A": [5.2914, 5.2914, 5.2914], "angles_deg": [90.0, 90.0, 90.0]}, "primitive_vectors_A": [[0.0, 2.6457, 2.6457], [2.6457, 0.0, 2.6457], [2.6457, 2.6457, 0.0]], "fractional_sites": [["Zr", 0.0, 0.0, 0.0], ["P", 0.5, 0.5, 0.5]]}, "run_times": ["r²SCAN relaxation of the crystal, with a search for lower electronic states, in our DFT code (2 atoms): 16 s on 32 vCPUs (AMD EPYC).", "r²SCAN Fermi sheets at 295 K, with their orbits in a magnetic field, in our DFT code (2 atoms): 49 s on 16 vCPUs (AMD EPYC 9R45).", "r²SCAN Fermi sheets at 0 K, with their orbits in a magnetic field, in our DFT code, 2 runs (2 atoms): 7 to 12 s each on 16 vCPUs (AMD EPYC).", "PBEsol Fermi sheets at 295 K, with their orbits in a magnetic field, in our DFT code (2 atoms): 80 s on 16 vCPUs (Intel Xeon).", "LAK Fermi sheets at 295 K, with their orbits in a magnetic field, in our DFT code (2 atoms): 65 s on 16 vCPUs (Intel Xeon).", "HSE06 Fermi sheets at 295 K, with their orbits in a magnetic field, in our DFT code (2 atoms): 57 s on 16 vCPUs (AMD EPYC).", "r²SCAN with spin–orbit coupling Fermi sheets at 295 K, with their orbits in a magnetic field, in our DFT code (2 atoms): 39 s on 16 vCPUs (AMD EPYC).", "r²SCAN phonons and their Hall coefficient, in our DFT code (2 atoms): 266 s on 32 vCPUs (Intel Xeon).", "PBEsol relaxation of the crystal, with a search for lower electronic states, in our DFT code (2 atoms): 43 s on 32 vCPUs (Intel Xeon).", "PBEsol phonons and their Hall coefficient, in our DFT code (2 atoms): 276 s on 32 vCPUs (Intel Xeon).", "RPBE relaxation of the crystal, with a search for lower electronic states, in our DFT code (2 atoms): 32 s on 32 vCPUs (Intel Xeon).", "RPBE phonons and their Hall coefficient, in our DFT code (2 atoms): 189 s on 32 vCPUs (Intel Xeon)."]}